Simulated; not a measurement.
{"material": "amorphous Ho₀.₇Ta₀.₃O₁.₈ on 4H-SiC", "family": "amorphous insulators on GaN and silicon carbide", "design": {"channel": "4H-SiC", "host": "Ho", "guest": "Ta", "share": 0.3, "nitrogen": 0}, "what": "one cell of amorphous Ho₀.₇Ta₀.₃O₁.₈", "formula": "Ho24Ta10O61", "method": "Quenched from the melt with the learned potential PET-MAD, which also gave the vibrations, and relaxed with its cell in r²SCAN (our DFT code). The gap with vibrations is from one snapshot, so its difference from the gap at rest is noisy. A gap is at Γ. It passes over one filled level for every 20 anions, and up to as many empty ones that are spread over fewer than ten atoms. The optical permittivity is from r²SCAN in VASP.", "check_against_measurements": {"summary": "Barriers for holes were compared with 18 photoemission values from three groups, mostly of simple oxides on GaN. A change of insulator within one group's values was 0.63 eV off, against 1.03 eV for predicting no change, but among the metal oxides alone it was hardly better than predicting no change. Barriers for electrons failed the same check (1.6 eV off, no better than no change), and oxynitrides, the interface's own dipole and the other properties are unchecked.", "properties": {"barrier for holes": {"bar": "missed, with an error in a change of 0.63 eV, where 0.5 was allowed and predicting no change gives 1.03", "least_change_taken_as_resolved": "0.65 eV"}}, "failed": {"barrier for electrons": "an error in a change of 1.63 eV, against a bar of 0.50 and 1.60 for predicting no change"}}, "known_limit": "Against 12 measured cases on GaN and SiC, ten of this method's conduction edges were within about 0.8 eV, as often high as low. MgO's was about 3 eV too low, and that of an oxide of Al and Ti 1.5 eV too high. So a change in the barrier for electrons between insulators was no better than predicting none. Where our DFT code holds a lanthanide's 4f shell in the core, it uses pslibrary's PAW files with an added f projector. That projector was set by agreement with VASP, so a repeat in VASP isn't wholly independent.", "caveats": ["The learned potential treated Ho as Y. DFT has Ho with its 4f shell in the core, so the edges leave out any 4f levels.", "By our own rule, a cell is partly crystallised if its cations' strongest Bragg peak is over half a perfect crystal's. Glassy ones have 0.15 to 0.4 of it, and some lie between.", "The hybrid's gaps of these glasses can miss those of real films by about 2 eV either way. Silica's is 9.9 eV against a measured 8.9 (Afanas'ev and Stesmans, 2000), and MgO's barriers on GaN are 2.3 eV for holes and 0.1 for electrons, against a measured 1.2 and 2.8 (Supardan and colleagues, 2019)."], "quench_ps": 13.8, "partly_crystallised": false, "density_g_cm3": 8.363, "optical_permittivity_zz": 3.883, "gap_ev": {"r2scan": 4.436, "hse06": 5.505, "dielectric_dependent_pbe0": 6.331, "dielectric_dependent_pbe0_with_vibrations": 6.12}, "cations": {"Ho": {"anions_around": 6.5, "median_bond_angstrom": 2.279}, "Ta": {"anions_around": 5.6, "median_bond_angstrom": 1.953}}, "largest_force_left_ev_angstrom": 0.035, "structure_from_learned_potential": {"lattice_angstrom": [[11.089, 0.0, 0.0], [0.0, 11.089, 0.0], [0.0, 0.0, 11.089]], "sites_fractional": [["Ta", 0.4655, 0.4005, 0.5162], ["Ho", 0.282, 0.6915, 0.8284], ["O", 0.3388, 0.1079, 0.1098], ["Ho", 0.4526, 0.1834, 0.9514], ["O", 0.0953, 0.8776, 0.1662], ["O", 0.7547, 0.8214, 0.6085], ["O", 0.0271, 0.8271, 0.6367], ["Ho", 0.8945, 0.3253, 0.7947], ["O", 0.6213, 0.4768, 0.4831], ["Ta", 0.3933, 0.0017, 0.2332], ["O", 0.6908, 0.4897, 0.004], ["O", 0.3668, 0.8308, 0.2052], ["Ho", 0.9674, 0.9916, 0.275], ["O", 0.4502, 0.6106, 0.1235], ["O", 0.5466, 0.7348, 0.4434], ["O", 0.5101, 0.7124, 0.6864], ["O", 0.888, 0.4264, 0.3521], ["O", 0.5613, 0.2495, 0.526], ["O", 0.3268, 0.3025, 0.483], ["O", 0.7061, 0.5625, 0.7615], ["Ho", 0.8157, 0.7691, 0.2134], ["O", 0.6222, 0.8068, 0.9395], ["Ho", 0.6453, 0.1499, 0.7052], ["O", 0.993, 0.053, 0.6907], ["Ho", 0.7652, 0.6581, 0.9217], ["O", 0.2609, 0.1915, 0.8764], ["Ta", 0.9367, 0.5868, 0.4052], ["O", 0.3898, 0.8113, 0.9418], ["O", 0.3859, 0.5334, 0.8904], ["O", 0.6376, 0.7197, 0.1604], ["Ho", 0.1784, 0.7385, 0.266], ["Ta", 0.8613, 0.9293, 0.6935], ["Ta", 0.1225, 0.1182, 0.7985], ["Ho", 0.0155, 0.854, 0.9866], ["O", 0.0992, 0.2752, 0.6924], ["O", 0.2184, 0.5874, 0.1328], ["O", 0.8583, 0.9303, 0.0875], ["Ho", 0.683, 0.6436, 0.5892], ["O", 0.3136, 0.3551, 0.1669], ["O", 0.3978, 0.5171, 0.4007], ["O", 0.029, 0.1505, 0.1712], ["Ho", 0.4882, 0.8836, 0.7706], ["Ho", 0.0477, 0.5361, 0.0241], ["Ho", 0.7368, 0.3139, 0.4383], ["O", 0.5146, 0.04, 0.3497], ["O", 0.2325, 0.8022, 0.4518], ["O", 0.8671, 0.1803, 0.3587], ["Ho", 0.5674, 0.4422, 0.8325], ["O", 0.2283, 0.0566, 0.6289], ["O", 0.4939, 0.3708, 0.0186], ["O", 0.7794, 0.0436, 0.5812], ["O", 0.9442, 0.5034, 0.8557], ["O", 0.1092, 0.5593, 0.3852], ["Ta", 0.9604, 0.2872, 0.2506], ["Ho", 0.3918, 0.1103, 0.505], ["O", 0.6254, 0.3908, 0.2541], ["O", 0.4265, 0.4876, 0.6496], ["O", 0.6297, 0.1821, 0.0678], ["O", 0.5212, 0.0036, 0.611], ["O", 0.0561, 0.9952, 0.4556], ["O", 0.7705, 0.6332, 0.3595], ["Ho", 0.6537, 0.928, 0.4608], ["Ta", 0.1579, 0.908, 0.5648], ["Ho", 0.379, 0.6883, 0.5458], ["Ho", 0.9954, 0.1811, 0.533], ["O", 0.0724, 0.3892, 0.1668], ["O", 0.9106, 0.6737, 0.0633], ["O", 0.1317, 0.9712, 0.8773], ["O", 0.9799, 0.7377, 0.3295], ["O", 0.5519, 0.0498, 0.8585], ["O", 0.1953, 0.567, 0.697], ["O", 0.4571, 0.2847, 0.7698], ["O", 0.0833, 0.2798, 0.3825], ["O", 0.7827, 0.0155, 0.8152], ["Ho", 0.6997, 0.0053, 0.9994], ["Ho", 0.2659, 0.3845, 0.7619], ["Ho", 0.0127, 0.6413, 0.728], ["Ta", 0.6675, 0.3474, 0.0972], ["O", 0.5386, 0.9482, 0.1166], ["O", 0.9015, 0.5911, 0.568], ["O", 0.2924, 0.8262, 0.677], ["O", 0.2833, 0.0377, 0.353], ["O", 0.7912, 0.9228, 0.3292], ["O", 0.2058, 0.4144, 0.9581], ["Ho", 0.1734, 0.2327, 0.0612], ["Ho", 0.5762, 0.5908, 0.302], ["O", 0.1093, 0.6922, 0.9078], ["Ho", 0.2213, 0.4081, 0.3347], ["O", 0.8345, 0.318, 0.1278], ["Ta", 0.4997, 0.786, 0.0721], ["Ta", 0.346, 0.4856, 0.0585], ["O", 0.885, 0.7947, 0.8194], ["O", 0.0197, 0.2005, 0.9084], ["O", 0.8384, 0.289, 0.6044], ["O", 0.7063, 0.2898, 0.8352]]}, "structure_after_r2scan": {"lattice_angstrom": [[11.101, 0.313, -0.126], [0.313, 10.962, 0.091], [-0.126, 0.091, 11.014]], "sites_fractional": [["Ta", 0.4664, 0.399, 0.5123], ["Ho", 0.2735, 0.703, 0.8308], ["O", 0.3302, 0.1048, 0.1132], ["Ho", 0.4457, 0.1847, 0.9572], ["O", 0.0901, 0.8723, 0.171], ["O", 0.7686, 0.8183, 0.6066], ["O", 0.0383, 0.8371, 0.6481], ["Ho", 0.8648, 0.3611, 0.7758], ["O", 0.6226, 0.4725, 0.4856], ["Ta", 0.3886, 0.9946, 0.2367], ["O", 0.6842, 0.4916, 0.9933], ["O", 0.3685, 0.8231, 0.2069], ["Ho", 0.9573, 0.9929, 0.2724], ["O", 0.4532, 0.6067, 0.121], ["O", 0.5498, 0.7354, 0.4497], ["O", 0.5347, 0.6969, 0.6957], ["O", 0.8891, 0.4247, 0.3494], ["O", 0.5656, 0.2451, 0.527], ["O", 0.3317, 0.3032, 0.4747], ["O", 0.7285, 0.5314, 0.751], ["Ho", 0.8118, 0.7692, 0.2174], ["O", 0.626, 0.8013, 0.945], ["Ho", 0.628, 0.146, 0.7128], ["O", 0.9811, 0.0685, 0.6919], ["Ho", 0.7728, 0.6499, 0.9146], ["O", 0.2559, 0.19, 0.8777], ["Ta", 0.9406, 0.5783, 0.4096], ["O", 0.393, 0.8108, 0.9377], ["O", 0.3815, 0.5411, 0.8887], ["O", 0.6363, 0.7157, 0.1711], ["Ho", 0.1758, 0.7306, 0.2747], ["Ta", 0.8601, 0.9386, 0.6936], ["Ta", 0.1091, 0.1323, 0.8021], ["Ho", 0.009, 0.8596, 0.991], ["O", 0.1126, 0.2797, 0.6833], ["O", 0.2213, 0.5794, 0.1458], ["O", 0.8536, 0.9323, 0.0949], ["Ho", 0.6983, 0.6386, 0.5835], ["O", 0.3216, 0.3458, 0.1593], ["O", 0.4002, 0.5201, 0.3938], ["O", 0.0322, 0.1473, 0.1656], ["Ho", 0.4949, 0.8736, 0.7736], ["Ho", 0.0502, 0.5415, 0.0261], ["Ho", 0.7386, 0.303, 0.4374], ["O", 0.5086, 0.0402, 0.3514], ["O", 0.2344, 0.7873, 0.4566], ["O", 0.8789, 0.1791, 0.3559], ["Ho", 0.5604, 0.4507, 0.8231], ["O", 0.2199, 0.0584, 0.6174], ["O", 0.4953, 0.3723, 0.0116], ["O", 0.7624, 0.049, 0.5826], ["O", 0.9437, 0.5201, 0.8616], ["O", 0.1124, 0.5509, 0.3901], ["Ta", 0.9647, 0.2865, 0.2459], ["Ho", 0.3858, 0.1067, 0.5044], ["O", 0.6306, 0.3907, 0.2504], ["O", 0.4227, 0.4879, 0.6456], ["O", 0.6336, 0.1811, 0.064], ["O", 0.5167, 0.9975, 0.6141], ["O", 0.0498, 0.9914, 0.4536], ["O", 0.7699, 0.6358, 0.3729], ["Ho", 0.6532, 0.9275, 0.4646], ["Ta", 0.1621, 0.9069, 0.5605], ["Ho", 0.3938, 0.6859, 0.5533], ["Ho", 0.0165, 0.1891, 0.5294], ["O", 0.0747, 0.3884, 0.1624], ["O", 0.9038, 0.6754, 0.064], ["O", 0.1174, 0.9827, 0.8876], ["O", 0.9771, 0.7294, 0.3287], ["O", 0.5402, 0.0465, 0.8623], ["O", 0.1932, 0.5762, 0.7038], ["O", 0.4516, 0.286, 0.7738], ["O", 0.096, 0.2765, 0.3735], ["O", 0.7724, 0.0149, 0.8172], ["Ho", 0.6904, 0.9977, 0.0008], ["Ho", 0.2632, 0.3882, 0.7609], ["Ho", 0.0121, 0.6514, 0.7313], ["Ta", 0.668, 0.3475, 0.0917], ["O", 0.5317, 0.9468, 0.1177], ["O", 0.9127, 0.5819, 0.5751], ["O", 0.3098, 0.8273, 0.677], ["O", 0.2803, 0.0208, 0.3618], ["O", 0.7856, 0.9256, 0.3308], ["O", 0.2092, 0.4195, 0.956], ["Ho", 0.1714, 0.2352, 0.0583], ["Ho", 0.5773, 0.5892, 0.3075], ["O", 0.1085, 0.6981, 0.9169], ["Ho", 0.2258, 0.4065, 0.3224], ["O", 0.8365, 0.3212, 0.122], ["Ta", 0.4985, 0.7816, 0.0752], ["Ta", 0.3485, 0.4844, 0.0565], ["O", 0.8851, 0.7984, 0.8212], ["O", 0.0134, 0.2289, 0.9025], ["O", 0.8556, 0.3012, 0.5893], ["O", 0.6975, 0.2915, 0.8237]]}, "run_times": ["r²SCAN and HSE06 on the channel's crystal in our DFT code (8 atoms): 8 s on 16 vCPUs (Intel Xeon).", "melt, quench and vibrations of the glass with PET-MAD, 6 runs (95 atoms): 1,827 to 1,907 s each on 4 vCPUs (AMD EPYC).", "r²SCAN relaxation of the glass in our DFT code, 6 runs (95 atoms): 103 to 598 s each on 16 vCPUs (AMD EPYC).", "levels of the glass in our DFT code, once with HSE06 and twice with dielectric-dependent PBE0, 6 runs (95 atoms): 207 to 459 s each on 16 vCPUs (AMD EPYC, Intel Xeon).", "melt and quench of the insulator on the channel with PET-MAD, 10 runs (264 atoms): 748 to 2,140 s each on 16 vCPUs (AMD EPYC, Intel Xeon).", "r²SCAN relaxation of the stack in our DFT code, 10 runs (360 atoms): 237 to 390 s each on 16 vCPUs (AMD EPYC, Intel Xeon)."]}